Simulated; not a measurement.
{"formula": "Zr4N5", "space_group": "I4/m", "property": "plasma frequency and Fermi velocity", "method": {"name": "r²SCAN", "program": "The DFT code and BoltzTraP2 26.3.1", "known_error": "In our tests on 28 metals, its plasma frequencies missed the measured ones by 13% in the median and were mostly too high, most of all in the magnets Fe and FeSn, at 1.7 and 2.6 times the measured."}, "notes": ["BoltzTraP2 interpolated the bands from 644 irreducible k-points. The sums over the Fermi surface are at 300 K, without spin–orbit coupling. The plasma frequency is Drude's, unscreened. All electrons are taken to have one mean free path λ, which isn't calculated. Correlations that make electrons heavier are left out."], "caution": "The crystal's structure or ground state is in some doubt; see the notes after the results.", "structure": {"cell": {"a": 7.255, "c": 4.463}, "sites": [["Zr", "8h", 0.1025, 0.2894, 0], ["N", "2a", 0, 0, 0], ["N", "8h", 0.1814, 0.6106, 0]], "relaxed_in": "r²SCAN", "starting_structure": "a calculated one from the Alexandria database"}, "values": {"plasma_frequency_eV": 3.42, "rms_fermi_velocity_1e5_m_per_s": 5.57, "resistivity_times_mean_free_path_1e-16_ohm_m2": 23.9, "lowest_plasma_frequency_eV": 3.27, "highest_plasma_frequency_eV": 3.71, "resistivity_times_mean_free_path_along_best_axis_1e-16_ohm_m2": 21.7, "resistivity_times_mean_free_path_along_worst_axis_1e-16_ohm_m2": 25.3}, "ground_state": {"method": "r²SCAN", "program": "dft", "energy_above_hull_meV_per_atom": 56, "magnetic_order": "none"}, "notes_on_the_results": {"notes": ["The plasma frequency is 3.27 eV in the ab plane and 3.71 along c, with a root mean square of 3.42. On their own k-mesh, these sums have 0.19 states per eV and atom at the Fermi level.", "The resistivity times λ is 25.3 × 10⁻¹⁶ Ω m² in the ab plane and 21.7 along c, with a harmonic mean of 23.9.", "The remaining notes are on the crystal's structure and ground state.", "The crystal lies 56 meV per atom above another structure of this formula, one from OQMD in space group C2/m."]}, "run_times": {"this_property": ["r²SCAN single point with band energies (9 atoms, 360 k-points, bands at 112 k-points): 17 s on 4 vCPUs (AMD EPYC).", "r²SCAN single point with band energies, 4 runs (9 atoms, 360 k-points): from 11 s (bands at 320 k-points) to 23 s (bands at 644 k-points) on 16 vCPUs (AMD EPYC), summing to 57 s.", "BoltzTraP2, band interpolation and Boltzmann transport, 3 runs (9 atoms, 3 bands): from 5 s (112 irreducible k-points) to 6 s (644 irreducible k-points) on 4 vCPUs (AMD EPYC), summing to 16 s.", "Together these used 17 vCPU-minutes."]}}